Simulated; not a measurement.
{"formula": "ScGeSe3", "space_group": "Cmc2_1", "property": "Seebeck coefficient against doping and temperature", "of": {"carriers": "holes"}, "method": {"name": "Boltzmann equation at a constant relaxation time, on HSE06's bands with spin–orbit coupling, as our own script fitted them to its levels and r²SCAN's", "program": "The DFT code and BoltzTraP2 26.3.1", "known_error": "In our tests on five undoped semimetals at 300 K, it had the wrong sign in two, and missed the measured coefficients by 8 to 79 μV/K, while it gave another, Fe₂VAl, a false gap of about 1 eV. In later tests with the DFT code on ScAs and WSi₂, whose bands overlap by over 1 eV, it had the right signs, and missed their small coefficients by up to 7 μV/K. Our only test on a doped crystal whose bands overlap by over 0.1 eV in r²SCAN was Cu₃SbSe₄, which is really a semiconductor, and there it missed measured coefficients by up to 370 μV/K. Our checks add no k-points between the lines that a note describes, so a value can occasionally be off by several times what they show, above all where many bands cross near an edge, as in a supercell."}, "notes": ["Each mass is that of one parabolic band with as many holes and the same conductivity or Seebeck coefficient. Those are of the holes alone, and count the undoped crystal's own among them.", "While one sign of carrier conducts, the coefficient depends on how the relaxation time changes with energy, and not on its length. The second set of values has scattering in proportion to the density of states, which in doped crystals missed measurements by more, nearly always falling short, and sometimes had the wrong sign. Among undoped semimetals it had the measured sign in CoSi, NbP, NbAs, TaAs and ScAs, but on r²SCAN's bands not in Fe₂VAl.", "Doping only moves the Fermi level in the static crystal's bands, which is crude at 10²¹ per cm³. Phonon drag and polarons are left out, and whether the crystal can be so doped or so heated isn't calculated."], "caution": "Some of these results are doubtful; see the notes after them.", "structure": {"cell": {"a": 3.769, "b": 18.929, "c": 6.71}, "sites": [["Sc", "4a", 0, 0.1675, 0], ["Ge", "4a", 0, 0.3552, -0.0037], ["Se", "4a", 0, 0.0808, 0.328], ["Se", "4a", 0, 0.252, 0.6777], ["Se", "4a", 0, 0.4113, 0.3296]], "relaxed_in": "r²SCAN+rVV10", "starting_structure": "a calculated one from the Alexandria database"}, "values": {"net_doping_per_cm3": [1e+18, 1e+19, 1e+20, 1e+21], "seebeck_coefficient_microvolt_per_K": {"300 K": [3, 3, 3, 1], "600 K": [4, 4, 3, 1], "900 K": [3, 3, 3, -1]}, "seebeck_coefficient_with_scattering_by_density_of_states_microvolt_per_K": {"300 K": [0, 0, -1, -9], "600 K": [-4, -4, -5, -17], "900 K": [-8, -8, -9, -22]}, "seebeck_coefficient_by_axis_microvolt_per_K": {"a": {"300 K": [4, 4, 4, 2], "600 K": [6, 6, 6, 4], "900 K": [6, 6, 6, 3]}, "b": {"300 K": [10, 10, 10, 12], "600 K": [18, 18, 19, 31], "900 K": [27, 27, 29, 43]}, "c": {"300 K": [2, 2, 2, -1], "600 K": [2, 2, 1, -2], "900 K": [1, 1, 0, -5]}}, "conductivity_over_relaxation_time_1e18_per_ohm_m_s": {"300 K": [130, 130, 130, 130], "600 K": [130, 130, 130, 130], "900 K": [130, 130, 130, 130]}, "conductivity_over_relaxation_time_by_axis_1e18_per_ohm_m_s": {"a": {"300 K": [140, 140, 140, 150], "600 K": [140, 140, 140, 150], "900 K": [140, 140, 140, 150]}, "b": {"300 K": [7.3, 7.3, 7.4, 8.8], "600 K": [7.5, 7.5, 7.6, 9.1], "900 K": [7.8, 7.8, 7.9, 9.5]}, "c": {"300 K": [230, 230, 230, 240], "600 K": [230, 230, 230, 230], "900 K": [230, 230, 230, 230]}}, "undoped_seebeck_coefficient_microvolt_per_K": {"300 K": 3, "600 K": 4, "900 K": 3}, "undoped_seebeck_coefficient_with_scattering_by_density_of_states_microvolt_per_K": {"300 K": 0, "600 K": -4, "900 K": -8}, "undoped_seebeck_coefficient_by_axis_microvolt_per_K": {"a": {"300 K": 4, "600 K": 6, "900 K": 6}, "b": {"300 K": 10, "600 K": 18, "900 K": 27}, "c": {"300 K": 2, "600 K": 2, "900 K": 1}}, "undoped_conductivity_over_relaxation_time_1e18_per_ohm_m_s": {"300 K": 130, "600 K": 130, "900 K": 130}, "undoped_conductivity_over_relaxation_time_by_axis_1e18_per_ohm_m_s": {"a": {"300 K": 140, "600 K": 140, "900 K": 140}, "b": {"300 K": 7.3, "600 K": 7.5, "900 K": 7.8}, "c": {"300 K": 230, "600 K": 230, "900 K": 230}}, "undoped_carriers_of_each_sign_per_cm3": {"300 K": 1.9e+21, "600 K": 1.9e+21, "900 K": 2e+21}, "fermi_level_below_the_valence_band_top_eV": {"300 K": [0.68, 0.68, 0.69, 0.81], "600 K": [0.68, 0.68, 0.69, 0.8], "900 K": [0.68, 0.68, 0.69, 0.8]}, "conductivity_mass_in_electron_masses": {"300 K": [0.89, 0.89, 0.9, 1.0], "600 K": [0.91, 0.91, 0.92, 1.1], "900 K": [0.95, 0.95, 0.96, 1.1]}, "seebeck_mass_in_electron_masses": {"300 K": [0.56, 0.56, 0.54, 0.38], "600 K": [0.52, 0.52, 0.51, 0.36], "900 K": [0.46, 0.46, 0.45, 0.33]}, "highest_power_factor_over_relaxation_time_1e10_W_per_m_K2_s": {"300 K": 0.093, "600 K": 0.16, "900 K": 0.12}, "doping_at_that_power_factor_per_cm3": {"300 K": 1e+17, "600 K": 1e+17, "900 K": 1e+17}, "seebeck_coefficient_at_that_power_factor_microvolt_per_K": {"300 K": 3, "600 K": 4, "900 K": 3}, "overlap_of_these_bands_eV": 1.73}, "ground_state": {"method": "r²SCAN+rVV10", "program": "dft", "energy_above_hull_meV_per_atom": 99, "magnetic_order": "none"}, "notes_on_the_results": {"notes": ["The bands are r²SCAN's, corrected by a fit to HSE06's own levels at 42 k-points. Near the edges the fit misses a point that is left out of it by about 3 meV, on average.", "The bands have an overlap of 1.73 eV, against an overlap of 1.48 eV in r²SCAN with spin–orbit coupling. A narrow gap or an overlap can change much with the method, and these results with it.", "Within 0.3 eV of their top, the valence bands have maxima at a point near k = (0.08, 0, 0.5) (2 valleys). Here k is in the reciprocal axes of the conventional cell. Valleys with a barrier of under 15 meV between them count as one. Where two bands cross, the interpolation can make the crossing look like a valley.", "The sums count the calculated bands' states within 1.2 eV of the band edges, with BoltzTraP2's limit on the Fermi function's argument (fd._FD_XMAX) set to 60. For the second set, our script finds the mean squared velocity at each energy in bins of 0.005 meV, on up to eight randomly shifted k-meshes.", "BoltzTraP2 interpolated the bands from 1,468 k-points that symmetry leaves distinct, and misses further points in and around the overlap by about 2 meV. The crystal's lattice planes lie up to 9.5 Å apart, so each k-point near a band edge was put on a line of 16 across the zone, at right angles to those planes. As a check, the sums were repeated with lines of half as many, and with a Fourier series that is smoother from one line to the next, and on a coarser mesh of the interpolated bands, each time with other random shifts. That changes the given tables of Seebeck coefficients and conductivities by 3% or less, with a coefficient's size taken as at least 86 μV/K and at most 500.", "If the real crystal has a gap, even HSE06 may leave it too narrow or closed, since the structure was relaxed without one, which can move the bonds that set it.", "The undoped crystal's own electrons and holes change the coefficient by 10 μV/K or more up to 10²¹ per cm³ at 300 K, up to 10²¹ at 600 K and up to 10²¹ at 900 K, and the second set's often at heavier doping and lower temperature too. Those values, of which some even have their sign reversed, hang on the overlap, and on giving electrons and holes the same relaxation time.", "The undoped values hang on the overlap, and the coefficient above all on the assumption that electrons and holes have the same relaxation time. At 600 and 900 K the two sets disagree even in its sign, so the bands alone don't settle it.", "The values without an axis are for grains of all orientations side by side. It can conduct under 5% as well along b as it does at best, so the coefficient there is of little use, and a few carriers of the other sign can set it.", "The highest power factor is sought among the dopings of 10¹⁷ to 10²¹ per cm³ that give the coefficient the carriers' own sign, and leave the Fermi level within 0.5 eV of the overlap. At 300, 600 and 900 K it is still rising at one of those limits. At 300, 600 and 900 K its coefficient is under 100 μV/K in size, so the carriers' own conduction of heat would leave a poor thermoelectric."]}, "run_times": {"this_property": ["r²SCAN single point, 2 runs (10 atoms): 9 s (36 k-points) and 36 s (360 k-points) on 4 vCPUs (AMD EPYC).", "r²SCAN single point with band energies (10 atoms, 240 k-points, bands at 182 k-points): 22 s on 16 vCPUs (AMD EPYC).", "r²SCAN+SOC single point with band energies, 13 runs (10 atoms, 240 k-points): from 42 s (bands at 12 k-points) to 83 s (bands at 82 k-points) on 16 vCPUs (AMD EPYC), summing to 13 min.", "Gaussian-process model of a hybrid's correction to the bands, 3 runs: 1 to 2 s each on 4 vCPUs (AMD EPYC), summing to 5 s.", "HSE06+SOC single point with band energies, 4 runs (10 atoms, 36 k-points, light settings): from 98 s (bands at 6 k-points) to 2.2 min (bands at 9 k-points) on 32 vCPUs (AMD EPYC), summing to 7.6 min.", "r²SCAN+SOC single point with band energies, 7 runs (10 atoms, 240 k-points, bands at 100 k-points): 81 s to 2.1 min each on 16 vCPUs (Intel Xeon), summing to 12 min.", "BoltzTraP2, band interpolation and Boltzmann transport, 4 runs (10 atoms, 26 bands): from 62 s to 2.4 min (both of those: 1,468 irreducible k-points) on 4 vCPUs (Intel Xeon), summing to 6.6 min.", "BoltzTraP2, band interpolation and search for valleys (10 atoms, 26 bands, 774 irreducible k-points): 26 s on 4 vCPUs (Intel Xeon).", "Together these used 11 vCPU-hours."]}}